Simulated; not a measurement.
{"formula": "Sc6Ir5Ag", "space_group": "Immm", "property": "Bader charges", "method": {"name": "r²SCAN, with Bader's analysis of the density", "program": "our DFT code", "known_error": "In our tests on over 100 crystals, our DFT code's and VASP's mean charges of an element differed by 0.01 e in the median, and by about 0.3 e at most, in perchlorates, where our DFT code's match a calculation with all the electrons."}, "notes": ["Sites are numbered by element in the order of the structure's list, and are given only where an element's atoms differ by 0.05 e or more.", "A Bader charge is not an oxidation state: in a salt it's usually smaller, and in an alloy it also counts how the atoms share the space.", "Our own script averages the atoms' charges, and gives any maximum of the density on a bond between two like atoms of a non-metal or metalloid to those atoms.", "Electrons between the atoms, as in an electride, count as an atom's unless the density has a maximum there.", "The values leave out spin–orbit coupling."], "structure": {"cell": {"a": 4.616, "b": 6.377, "c": 13.877}, "sites": [["Sc", "4g", 0, 0.2441, 0], ["Sc", "8l", 0, 0.2525, 0.3301], ["Ir", "2b", 0, 0.5, 0.5], ["Ir", "4i", 0, 0, 0.1656], ["Ir", "4j", 0.5, 0, 0.3338], ["Ag", "2c", 0.5, 0.5, 0]], "relaxed_in": "r²SCAN", "starting_structure": "a calculated one from the Alexandria database"}, "values": {"mean_charges_e": {"Sc": 1.62, "Ir": -1.78, "Ag": -0.85}, "charges_of_unlike_sites_e": {"Ir1": -1.82, "Ir2": -1.69, "Ir3": -1.84}, "mean_basin_volumes_Å3": {"Sc": 9.8, "Ir": 25.0, "Ag": 20.6}}, "ground_state": {"method": "r²SCAN", "program": "our DFT code", "energy_above_hull_meV_per_atom": 19, "magnetic_order": "none"}, "run_times": {"this_property": ["Our DFT code, r²SCAN single point with Bader charges (12 atoms, 480 k-points): 13 s on 16 vCPUs (AMD EPYC)."]}}